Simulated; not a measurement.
{"material": "P-6m2 WN(10-10) on Im-3m W(100)", "family": "joints between two conductors", "design": {"substrate": "W", "film": "WN", "fit": 1}, "method": "One abrupt interface between two stoichiometric slabs in vacuum, at 0 K, with the film strained to the substrate. Indices are on the axes of each space group's standard setting. Each crystal was relaxed beforehand in r²SCAN+rVV10 in VASP. The learned potential PET-MAD ranked its faces and endings, and with D3 chose the arrangement, and but for magnetic metals and some other magnets set the film's thinning and inner displacements and each slab's far face, which DFT holds as they are. r²SCAN+rVV10 in our DFT code (PAW, 480 eV, dipole correction) relaxed up to 6 Å on each side of the interface, and the same atoms of each slab alone, for up to three pairs of endings. The values are those of the pair with the highest work of separation less the cost of its two cuts, which is the potential's less what the bare slabs gain in DFT.", "check_against_measurements": {"summary": "The works were compared with published values for 30 pairs. The 6 pairs of solid elements, whose values rest on estimated surface energies, were 0.27 J/m² off (root mean square), but the 24 of a metal on a carbide, nitride or boride, mostly measured as liquid drops and then raised by 28% (the median by which the solid metals' calculated surface energies exceed their liquids' measured surface tensions), were 1.3 J/m² too high on average, and their differences hardly beat predicting none (1.15 against 1.26 J/m²). The work functions of 41 faces, nearly all of elements, were 0.31 eV off, and 0.11 eV too low on average. Works between other compounds, and the distance, are unchecked. About a fifth of the library was added after this comparison: most of its magnets, ordered alloys and semimetals, every crystal of over 24 atoms, and those with Pr, Nd or a noble gas.", "properties": {"work of separation": {"bar": "missed, with an error in a change of 1.18 J/m², against a bar of 0.45 and 1.44 for predicting no change", "least_change_taken_as_resolved": "1.45 J/m²"}, "contact potential": {"bar": "missed, with an error in a change of 0.41 eV, against a bar of 0.30 and 0.82 for predicting no change", "least_change_taken_as_resolved": "0.45 eV"}}}, "warnings": ["Nothing tests how far the two crystals would react in time, or whether this interface could be grown. Other faces, endings or oxygen contents can give very different values."], "substrate": {"formula": "W", "space_group": "Im-3m", "lattice_lengths_A": [3.159, 3.159, 3.159], "face": "(100)", "cells_in_the_ending": 1, "outer_planes_before_relaxing": "W, W at 1.6 Å", "bare_work_function_eV": 4.46}, "film": {"formula": "WN", "space_group": "P-6m2", "lattice_lengths_A": [2.845, 2.845, 2.888], "face": "(10-10)", "cells_in_the_ending": 1, "outer_planes_before_relaxing": "N, W at 0.8 Å, N at 2.5 Å", "on_the_relaxed_bare_face": "each element's outermost atom lies at a depth of 0.0 Å for N and 0.7 Å for W", "note": "The lattice lengths are the unstrained crystal's, and the bare levels the strained film's.", "bare_work_function_eV": 5.02}, "fit": "5 cells of WN(10-10) on 4 of W(100), with [1-21-6] along [001], in 39.9 Å² and 82 atoms; the film is strained by −0.7% and −2.2% in the plane and +1.6% along its normal", "values": {"work_of_separation_J_per_m2": 4.11, "shortest_distance_across_A": 2.01, "contact_potential_eV": 0.57}, "standard_errors": {}, "definitions": {"work_of_separation_J_per_m2": "The energy to part the interface into two relaxed slabs, with the film still strained.", "shortest_distance_across_A": "The shortest distance between an atom of the substrate and one of the film.", "contact_potential_eV": "The film's work function less the substrate's, on the bare faces that join."}, "search": ["the learned potential PET-MAD, with D3's dispersion, relaxed 32 placings, and has a work of separation of 3.68 J/m² for this one", "WN ends, before relaxing and in one cell of its face, in N, W at 0.8 Å, N at 2.5 Å"], "other_endings": [], "bonding": "shortest distance across 2.01 Å (N–W, the film's atom first); contacts within 1.17 times their covalent radii and 0.7 Å of both atoms' shortest: N–W 12.5 per nm² at 2.01–2.19 Å, W–W 2.5 per nm² at 2.75 Å", "structure": {"cell_A": [[6.318, 0.0, 0.0], [0.0, 6.318, 0.0], [0.0, 0.0, 38.4]], "symbols": "W W W W W W W W W W W W W W W W W W W W W W W W W W W W W W W W W N W N W N W N W N W N W N W N W N W N W N W N W N W N W N W N W N W N W N W N W N W N W N W N W N", "substrate_atoms": 32, "positions_from_the_learned_potential_A": [[1.59, 1.58, 7.5], [0.0, 3.16, 8.9], [1.58, 1.58, 10.55], [0.0, 3.16, 12.09], [1.58, 1.58, 13.69], [6.32, 3.16, 15.22], [1.56, 1.56, 16.84], [6.31, 0.0, 18.5], [1.59, 4.74, 7.5], [0.0, 0.0, 8.9], [1.58, 4.74, 10.55], [0.0, 6.32, 12.09], [1.58, 4.74, 13.69], [6.32, 0.0, 15.27], [1.61, 4.72, 16.84], [0.0, 3.18, 18.25], [4.74, 1.58, 7.5], [3.16, 3.16, 8.9], [4.74, 1.58, 10.55], [3.16, 3.16, 12.09], [4.74, 1.58, 13.69], [3.16, 3.16, 15.27], [4.72, 1.6, 16.84], [3.15, 0.0, 18.31], [4.74, 4.74, 7.5], [3.16, 0.0, 8.9], [4.74, 4.74, 10.55], [3.16, 6.32, 12.09], [4.74, 4.74, 13.69], [3.16, 0.0, 15.21], [4.76, 4.77, 16.84], [3.15, 3.15, 18.49], [2.52, 4.41, 30.9], [0.62, 5.04, 30.16], [1.89, 5.67, 28.5], [6.31, 6.3, 27.64], [2.51, 4.4, 25.99], [0.62, 5.03, 25.14], [1.88, 5.68, 23.5], [6.31, 6.3, 22.68], [2.52, 4.4, 21.01], [0.56, 5.07, 20.22], [6.31, 3.14, 30.9], [4.41, 3.78, 30.16], [5.68, 4.41, 28.5], [3.78, 5.04, 27.64], [6.31, 3.14, 25.99], [4.41, 3.77, 25.14], [5.67, 4.39, 23.48], [3.76, 5.02, 22.69], [6.31, 3.13, 21.03], [4.38, 3.7, 20.22], [3.78, 1.88, 30.9], [1.88, 2.51, 30.16], [3.15, 3.15, 28.5], [1.25, 3.78, 27.64], [3.78, 1.88, 25.99], [1.88, 2.51, 25.14], [3.15, 3.14, 23.5], [1.27, 3.79, 22.68], [3.79, 1.87, 21.01], [1.94, 2.57, 20.23], [1.25, 0.62, 30.9], [5.67, 1.25, 30.16], [0.62, 1.88, 28.5], [5.04, 2.51, 27.64], [1.25, 0.61, 25.99], [5.67, 1.24, 25.14], [0.62, 1.88, 23.49], [5.04, 2.49, 22.68], [1.26, 0.61, 21.02], [5.74, 1.2, 20.23], [5.04, 5.67, 30.9], [3.15, 6.3, 30.16], [4.41, 0.62, 28.5], [2.52, 1.25, 27.64], [5.04, 5.67, 25.99], [3.14, 6.3, 25.14], [4.42, 0.59, 23.5], [2.54, 1.26, 22.68], [5.05, 5.66, 21.02], [3.16, 6.29, 20.33]], "relaxed_positions_A": [[1.59, 1.58, 7.5], [0.0, 3.16, 8.9], [1.58, 1.58, 10.55], [0.0, 3.16, 12.09], [1.58, 1.58, 13.69], [6.32, 3.16, 15.23], [1.56, 1.56, 16.84], [6.31, -0.0, 18.48], [1.59, 4.74, 7.5], [0.0, 0.0, 8.9], [1.58, 4.74, 10.55], [0.0, 6.32, 12.09], [1.58, 4.74, 13.69], [6.32, -0.0, 15.25], [1.6, 4.72, 16.84], [-0.0, 3.17, 18.28], [4.74, 1.58, 7.5], [3.16, 3.16, 8.9], [4.74, 1.58, 10.55], [3.16, 3.16, 12.09], [4.74, 1.58, 13.69], [3.16, 3.16, 15.25], [4.72, 1.6, 16.84], [3.16, -0.0, 18.31], [4.74, 4.74, 7.5], [3.16, 0.0, 8.9], [4.74, 4.74, 10.55], [3.16, 6.32, 12.09], [4.74, 4.74, 13.69], [3.16, -0.0, 15.22], [4.75, 4.76, 16.84], [3.16, 3.15, 18.48], [2.52, 4.41, 30.89], [0.63, 5.04, 30.16], [1.9, 5.68, 28.49], [6.32, 6.31, 27.63], [2.52, 4.41, 25.98], [0.63, 5.04, 25.14], [1.88, 5.69, 23.5], [6.31, 6.3, 22.69], [2.53, 4.41, 21.01], [0.54, 5.05, 20.18], [6.31, 3.15, 30.89], [4.42, 3.78, 30.16], [5.69, 4.41, 28.49], [3.79, 5.04, 27.63], [6.31, 3.15, 25.98], [4.42, 3.78, 25.14], [5.67, 4.4, 23.47], [3.76, 5.02, 22.69], [6.32, 3.14, 21.04], [4.41, 3.69, 20.18], [3.79, 1.88, 30.89], [1.89, 2.52, 30.16], [3.16, 3.15, 28.49], [1.26, 3.78, 27.63], [3.79, 1.88, 25.98], [1.89, 2.51, 25.14], [3.15, 3.15, 23.49], [1.27, 3.8, 22.68], [3.78, 1.88, 21.01], [1.91, 2.6, 20.18], [1.26, 0.62, 30.89], [5.68, 1.25, 30.16], [0.63, 1.89, 28.49], [5.05, 2.52, 27.63], [1.26, 0.62, 25.98], [5.68, 1.25, 25.14], [0.64, 1.88, 23.47], [5.04, 2.49, 22.68], [1.26, 0.61, 21.02], [5.77, 1.23, 20.19], [5.05, 5.68, 30.89], [3.16, 6.31, 30.16], [4.42, 0.62, 28.49], [2.53, 1.25, 27.63], [5.05, 5.67, 25.98], [3.15, 6.3, 25.14], [4.42, 0.6, 23.5], [2.55, 1.27, 22.68], [5.05, 5.68, 21.02], [3.16, 6.3, 20.32]], "largest_force_eV_per_A": 0.062}, "run_times": ["structure search with the learned potential PET-MAD and D3 (82 atoms): 136 s on 16 vCPUs (AMD EPYC).", "r²SCAN+rVV10 relaxation of a slab in our DFT code, 3 runs (32 to 82 atoms): 71 to 239 s each on 16 vCPUs (AMD EPYC, Intel Xeon).", "r²SCAN+rVV10 single point of a slab in our DFT code, 3 runs (32 to 82 atoms): 37 to 132 s each on 16 vCPUs (AMD EPYC)."]}